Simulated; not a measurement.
{"formula": "NiIn2S4", "space_group": "Imma", "property": "lattice thermal conductivity", "of": {"temperature_K": 300}, "method": {"name": "the phonons' Boltzmann equation with three-phonon, four-phonon and isotope scattering but none by spins, and wave-like tunnelling between branches, on forces from r²SCAN", "program": "The DFT code, phono3py 4.13 and FourPhonon 1.3, with our own scripts for the force constants", "known_error": "In our test of r²SCAN near 300 K on 44 crystals that are bonded in three dimensions, it lay typically 13% above single crystals' measured values and 50% above polycrystals', and one in ten was off by a factor of 2. None of those was a metal or a magnet, or held hydrogen."}, "notes": ["The crystal is taken as perfectly ordered, and any mixing of its elements on one kind of site, as in a solid solution, would usually lower the conductivity, and greatly if their masses differ widely.", "The conductivity is a mean over directions, for the perfect lattice as it is at 0 K, whether or not that survives to this temperature.", "The force constants were fitted to the forces in 50 randomly displaced supercells, with Born charges found by perturbation theory with PBEsol+U, on the crystal as relaxed in that, with a U of 6.2 eV on Ni.", "The forces are those of the antiferromagnetic state that was calculated, at 0 K. Heat that the spins carry is left out, and so is their scattering of phonons. That scattering would lower the lattice's part, above all where the spins are disordered. In our test at 300 K, MnF₂, MnO and MnTe, and NiO and Fe₂O₃ with a U, came out at 0.7 to 1.4 times their measured conductivities, but Cr₂O₃ at 3.4 times.", "The strongest bonds set the cubic forces' share, which says little of a loosely held atom.", "The carriers' medians are weighted by the heat that each mode carries, and that of the free path needn't be the product of the other two. These medians follow whichever modes still carry the heat, so more scattering can raise them.", "Branches are counted from the lowest at each wavevector.", "The phonons' mesh has 630 wavevectors, and a listed mode's share of the heat is that of all its equivalent wavevectors together. The modes nearest Γ also stand for the longer waves that the mesh misses, so their shares, and those of the lowest frequencies, depend on the mesh.", "Tunnelling between branches is in the conductivity, and is left out of the shares of the heat and of the medians.", "An element's sites are numbered in the order in which the structure lists them.", "The heat capacity and the diffusivity too are the vibrations' alone.", "Wavevectors q are in the reciprocal axes of the conventional cell.", "The remaining notes are on the crystal's structure and ground state.", "r²SCAN can choose the wrong magnetic order, or give one to a crystal that really has none."], "caution": "The crystal's structure or ground state is in some doubt; see the notes after the results.", "values": {"conductivity_W_per_m_K": 7.3, "conductivity_by_axis_W_per_m_K": {"a": 6.9, "b": 7.4, "c": 7.5}, "isotopically_pure_conductivity_W_per_m_K": 7.3, "conductivity_in_100_nm_grains_W_per_m_K": 3.2, "conductivity_by_axis_within_one_100_nm_grain_W_per_m_K": {"a": 3.0, "b": 3.4, "c": 3.1}, "frequency_below_which_heat_is_carried_in_100_nm_grains_cm-1": {"50%": 55, "90%": 146}, "percent_of_heat_by_the_lowest_three_branches_in_100_nm_grains": 61, "lattice_thermal_diffusivity_mm2_per_s": 4.0, "isochoric_heat_capacity_MJ_per_m3_K": 1.81, "heat_carriers": {"median_free_path_nm": 170, "median_speed_km_per_s": 2.9, "median_lifetime_ps": 47, "percent_of_heat_capacity_that_carries_half_the_heat": 0.3}, "frequency_below_which_heat_is_carried_cm-1": {"50%": 38, "90%": 98}, "percent_of_heat_by_frequency_cm-1": {"0 to 20": 13, "20 to 40": 42, "40 to 60": 24, "60 to 80": 7, "80 to 100": 4, "100 to 120": 3, "120 to 140": 2, "over 140": 4}, "percent_of_heat_by_branch": {"1": 23, "2": 37, "3": 22, "4": 3, "5": 3, "6": 0, "7 to 42": 13}, "modes_that_carry_the_most_heat": [{"branch": 2, "at": "q = (0, 1/7, 0)", "equivalent_wavevectors": 2, "frequency_cm-1": 20, "speed_km_per_s": 3.1, "lifetime_ps": 310, "percent_of_heat": 3.8}, {"branch": 2, "at": "q = (0, 0, 1/5)", "equivalent_wavevectors": 2, "frequency_cm-1": 20, "speed_km_per_s": 3.0, "lifetime_ps": 320, "percent_of_heat": 3.8}, {"branch": 3, "at": "q = (0, 1/7, 0)", "equivalent_wavevectors": 2, "frequency_cm-1": 34, "speed_km_per_s": 5.3, "lifetime_ps": 100, "percent_of_heat": 3.6}, {"branch": 1, "at": "q = (0, 0, 1/5)", "equivalent_wavevectors": 2, "frequency_cm-1": 20, "speed_km_per_s": 3.0, "lifetime_ps": 290, "percent_of_heat": 3.4}, {"branch": 2, "at": "q = (1/9, 0, 0)", "equivalent_wavevectors": 2, "frequency_cm-1": 16, "speed_km_per_s": 3.1, "lifetime_ps": 380, "percent_of_heat": 3.3}, {"branch": 3, "at": "q = (1/9, 0, 1/5)", "equivalent_wavevectors": 4, "frequency_cm-1": 43, "speed_km_per_s": 5.1, "lifetime_ps": 60, "percent_of_heat": 3.2}, {"branch": 3, "at": "q = (1/9, 0, 0)", "equivalent_wavevectors": 2, "frequency_cm-1": 26, "speed_km_per_s": 5.0, "lifetime_ps": 140, "percent_of_heat": 3.1}, {"branch": 2, "at": "q = (1/9, 1/7, 0)", "equivalent_wavevectors": 4, "frequency_cm-1": 25, "speed_km_per_s": 3.0, "lifetime_ps": 180, "percent_of_heat": 3.1}], "heat_capacity_weighted_anharmonic_linewidth_percent_of_frequency": 1.8, "cubic_forces_at_classical_thermal_displacements_percent_of_harmonic": 19, "four_phonon_percent_of_heat_carrying_phonons_scattering": 6, "tunnelling_percent_of_conductivity": 2}, "structure": {"cell": {"a": 7.426, "b": 7.523, "c": 10.489}, "sites": [["Ni", "4c", 0.25, 0.25, 0.25], ["In", "4a", 0, 0, 0], ["In", "4e", 0, 0.25, 0.6332], ["S", "8h", 0, 0.0349, 0.2458], ["S", "8i", 0.2407, 0.25, 0.018]], "relaxed_in": "r²SCAN", "starting_structure": "a calculated one from the Materials Project"}, "ground_state": {"method": "r²SCAN", "program": "dft", "energy_above_hull_meV_per_atom": 0, "magnetic_order": "antiferromagnetic"}, "notes_on_the_results": {"notes": ["The conductivity would be 7% higher without four-phonon scattering, and unchanged in the relaxation-time approximation.", "Our own correction for the longest sound waves, which phono3py's mesh samples poorly, gives 18% of the conductivity.", "The grains' walls are taken to scatter every phonon. The conductivity in grains includes 0.18 W/(m K) of tunnelling, which was calculated again with the walls' scattering added to the modes' widths. The values by axis within one grain include tunnelling.", "By the fitted force constants, the lowest optical mode at Γ is 63 cm⁻¹, moving the atoms mostly along a, with 83% of its kinetic energy on In (83% on In1) and 13% on S (12% on S2); and the lowest mode of the waves that double the cell, at q = (1/2, 0, 1/2), is 48 cm⁻¹, moving the atoms mostly along b, with 73% of its kinetic energy on In (57% on In1 and 16% on In2) and 23% on S (17% on S2). A mode can be low because its atoms are heavy, so these shares needn't show which atom is held most loosely.", "A separate calculation of its harmonic spectrum, by frozen waves, found no imaginary mode at its own wavevectors.", "The remaining notes are on the crystal's structure and ground state.", "Without a U, the gap in r²SCAN of a compound with moments on an open d shell can be several times too narrow."]}, "run_times": {"this_property": ["Drawing of randomly displaced supercells: 2 s on 4 vCPUs (AMD EPYC).", "r²SCAN single point, 54 runs (spin-polarised): from 27 s (84 atoms, 4 k-points) to 3.2 min (140 atoms, 2×2×2 k-mesh) on 16 vCPUs (AMD EPYC), summing to 64 min.", "PBEsol+U single point (28 atoms, 3×3×3 k-mesh, spin-polarised): 20 s on 4 vCPUs (AMD EPYC).", "PBEsol+U single point, 2 runs (28 atoms, spin-polarised): 15 s (64 k-points) and 17 s (72 k-points) on 16 vCPUs (AMD EPYC).", "PBEsol+U relaxation (28 atoms, 36 k-points, spin-polarised, 5 steps): 19 s on 16 vCPUs (AMD EPYC).", "PBEsol+U single point with band energies, 2 runs (28 atoms, 72 k-points, spin-polarised): 13 s (bands at 4 k-points) and 38 s (bands at 72 k-points) on 16 vCPUs (AMD EPYC).", "PBEsol+U DFPT permittivity and Born charges with their ground state (28 atoms, 36 k-points, 100-point k-mesh for the density and further k-points of its own for the field's response, spin-polarised): 2.5 min on 32 vCPUs (AMD EPYC).", "phono3py and FourPhonon, phonon Boltzmann transport with three-phonon scattering and randomly sampled four-phonon processes, after a fit of force constants to given forces (14 atoms, 630 three-phonon q-points): 5.4 min on 16 vCPUs (AMD EPYC).", "Together these used 20 vCPU-hours."]}}